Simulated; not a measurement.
{"formula": "MgIrB", "space_group": "P-6m2", "property": "plasma frequency and Fermi velocity", "method": {"name": "r²SCAN", "program": "The DFT code and BoltzTraP2 26.3.1", "known_error": "In our tests on 28 metals, its plasma frequencies missed the measured ones by 13% in the median and were mostly too high, most of all in the magnets Fe and FeSn, at 1.7 and 2.6 times the measured."}, "notes": ["BoltzTraP2 interpolated the bands from 360 irreducible k-points. The sums over the Fermi surface are at 300 K, without spin–orbit coupling. The plasma frequency is Drude's, unscreened. All electrons are taken to have one mean free path λ, which isn't calculated. Correlations that make electrons heavier are left out."], "caution": "The crystal's structure or ground state is in some doubt; see the notes after the results.", "structure": {"cell": {"a": 3.499, "c": 4.019}, "sites": [["Mg", "1a", 0, 0, 0], ["Ir", "1d", "1/3", "2/3", 0.5], ["B", "1f", "2/3", "1/3", 0.5]], "relaxed_in": "r²SCAN", "starting_structure": "a calculated one from the Alexandria database"}, "values": {"plasma_frequency_eV": 7.06, "rms_fermi_velocity_1e5_m_per_s": 10.3, "resistivity_times_mean_free_path_1e-16_ohm_m2": 11.0, "lowest_plasma_frequency_eV": 6.55, "highest_plasma_frequency_eV": 7.3, "resistivity_times_mean_free_path_along_best_axis_1e-16_ohm_m2": 10.3, "resistivity_times_mean_free_path_along_worst_axis_1e-16_ohm_m2": 11.3}, "ground_state": {"method": "r²SCAN", "program": "dft", "energy_above_hull_meV_per_atom": 58, "magnetic_order": "none"}, "notes_on_the_results": {"notes": ["The plasma frequency is 7.30 eV in the ab plane and 6.55 along c, with a root mean square of 7.06. On their own k-mesh, these sums have 0.25 states per eV and atom at the Fermi level.", "The resistivity times λ is 11.3 × 10⁻¹⁶ Ω m² in the ab plane and 10.3 along c, with a harmonic mean of 11.0.", "The remaining notes are on the crystal's structure and ground state.", "Another structure of this formula, one from the Materials Project in space group P6_222, lies 58 meV per atom below the crystal."]}, "run_times": {"this_property": ["r²SCAN single point with band energies, 3 runs (3 atoms, 1,210 k-points): from 9 s (bands at 360 k-points) to 13 s (bands at 320 k-points) on 4 vCPUs (Intel Xeon), summing to 32 s.", "BoltzTraP2, band interpolation and Boltzmann transport, 2 runs (3 atoms, 2 bands): 7 s (147 irreducible k-points) and 7 s (360 irreducible k-points) on 4 vCPUs (Intel Xeon).", "Together these used 3.1 vCPU-minutes."]}}